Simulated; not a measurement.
{"formula": "LiGa(NH2)4", "space_group": "P2_1", "property": "second-order optical susceptibility", "method": {"name": "r²SCAN perturbation theory to third order, for the electrons at low frequency with the ions held, on the structure from r²SCAN+rVV10", "program": "The DFT code, with our own scripts for the figures over directions", "known_error": "In our tests on 17 crystals with gaps over 1.5 eV in r²SCAN, a main entry was typically 15% from the one measured with infrared light and at worst 3 times it, in NaNO₂, and small entries were far rougher."}, "notes": ["The response has local fields but no excitons, and keeps r²SCAN's own gap, which is about 3.6 eV on its k-mesh, though a mesh can miss the band edges.", "d is half of χ⁽²⁾, in Voigt's notation with x along a, y along b and z normal to both. Symmetry, and Kleinman's at low frequency, gives the entries that aren't listed, and all change sign in the inverted crystal.", "A powder's d is Kurtz and Perry's root mean square over orientations, which ignores phase matching. The largest d is a size, without its sign.", "Miller's ratio is the powder's d over the cube of the mean linear susceptibility.", "The groups that contain hydrogen are held in one orientation here. In a real crystal such groups often turn or are disordered, which can average their share of the effect away.", "The remaining notes are on the crystal's structure and ground state.", "The gap in r²SCAN+rVV10 is typically 20 to 30% too narrow, by our tests."], "caution": "The crystal's structure or ground state is in some doubt; see the notes after the results.", "structure": {"cell": {"a": 5.834, "b": 7.285, "c": 5.741, "beta": 103.85}, "sites": [["Li", "2a", 0.1173, 0, 0.3934], ["Ga", "2a", 0.3777, 0.2773, 0.65], ["N", "2a", 0.2382, 0.4879, 0.7594], ["N", "2a", 0.2409, 0.0613, 0.7626], ["N", "2a", 0.2459, 0.2539, 0.3113], ["N", "2a", 0.2841, 0.7793, 0.2825], ["H", "2a", 0.158, 0.0986, 0.8925], ["H", "2a", 0.113, 0.3463, 0.2558], ["H", "2a", 0.2484, 0.4864, 0.9386], ["H", "2a", 0.2206, 0.6612, 0.3386], ["H", "2a", 0.2147, 0.7814, 0.1019], ["H", "2a", 0.3191, 0.6066, 0.7314], ["H", "2a", 0.3726, -0.0228, 0.8502], ["H", "2a", 0.359, 0.2694, 0.2037]], "relaxed_in": "r²SCAN+rVV10", "starting_structure": "a calculated one from the Materials Project"}, "values": {"powder_d_pm_per_V": 0.79, "largest_d_with_pump_and_harmonic_polarised_alike_pm_per_V": 1.38, "light_polarised_for_that_d": "at θ = 84° from z and φ = 40° from x", "d_pm_per_V": {"d16": 1.07, "d22": 0.55, "d14": 0.15, "d23": 0.02}, "refractive_indices_for_light_polarised": {"at θ = 36° from z and φ = 180° from x": 1.615, "along b": 1.645, "at θ = 54° from z and φ = 0° from x": 1.648}, "miller_ratio_pm_per_V": 0.168}, "ground_state": {"method": "r²SCAN+rVV10", "program": "dft", "energy_above_hull_meV_per_atom": 6, "magnetic_order": "none"}, "notes_on_the_results": {"notes": ["The remaining notes are on the crystal's structure and ground state.", "The crystal lies 6 meV per atom above another structure of this formula, one from the Materials Project in space group P2_1/c."]}, "run_times": {"this_property": ["r²SCAN DFPT Raman tensors and χ⁽²⁾ with their ground state (28 atoms, 3×3×3 k-mesh, 4×4×4 k-mesh for the density and further k-points of its own for the field's response): 73 s on 16 vCPUs (Intel Xeon)."]}}